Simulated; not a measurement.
{"formula": "Gd3SbO3", "space_group": "C2/m", "property": "Mössbauer parameters", "of": {"nucleus": "155Gd"}, "method": {"name": "r²SCAN", "program": "dft", "known_error": "In our tests its isomer shifts missed 17 measured ones by 0.02 mm/s on average, of a range of 0.7."}, "notes": ["The parameters are for atoms at rest. Velocities are for the γ ray of 86.5 keV. The coupling is eQVzz, for the ground level's tabulated quadrupole moment Q of +1270 mb (Stone, IAEA, INDC(NDS)-0833, 2021). A site's number counts its element's sites in the structure's order.", "The isomer shift is against a source in SmPd₃, from the density at the nucleus by a straight line that is fitted to the measured shifts of 17 sites. Thirteen of those sites are in closely related silicides, and none is in an oxide. In our tests on three metals, Vzz was 0.4 to 1.6 times the measured one.", "Spin–orbit coupling is left out, which can move the gradients at and beside Gd and Sb. In our tests it moved some heavy elements' by next to nothing, and Bi's in Bi₂Se₃ by over half.", "The gradients are those of the magnetic state, whose order, uneven filling of the orbitals or slight distortion can give a site a gradient or an asymmetry that the structure's symmetry forbids.", "The remaining notes are on the crystal's structure and ground state.", "r²SCAN can choose the wrong magnetic order, or give one to a crystal that really has none."], "values": {"sites": {"Gd1": {"isomer_shift_mm_per_s": 0.56, "quadrupole_coupling_mm_per_s": 7.48, "Vzz_1e21_V_per_m2": 17.0, "asymmetry": 0.62, "Vzz_axis": "at 66° to its shortest bond (to O)"}, "Gd2": {"isomer_shift_mm_per_s": 0.49, "quadrupole_coupling_mm_per_s": 9.14, "Vzz_1e21_V_per_m2": 20.8, "asymmetry": 0.05, "Vzz_axis": "along c"}, "Gd3": {"isomer_shift_mm_per_s": 0.49, "quadrupole_coupling_mm_per_s": 11.92, "Vzz_1e21_V_per_m2": 27.1, "asymmetry": 0.53, "Vzz_axis": "at 76° to its shortest bond (to O)"}}, "mean_isomer_shift_mm_per_s": 0.52}, "structure": {"cell": {"a": 13.265, "b": 3.913, "c": 11.856, "beta": 118.58}, "sites": [["Gd", "4i", 0.1195, 0, 0.4423], ["Gd", "4i", 0.1286, 0, 0.8995], ["Gd", "4i", 0.3442, 0, 0.7932], ["Sb", "4i", 0.3796, 0, 0.3188], ["O", "4i", 0.0632, 0, 0.1969], ["O", "4i", 0.3105, 0, 0.5903], ["O", "4i", 0.338, 0, 0.9869]], "relaxed_in": "r²SCAN", "starting_structure": "a measured one from the Crystallography Open Database"}, "ground_state": {"method": "r²SCAN", "program": "dft", "energy_above_hull_meV_per_atom": 13, "magnetic_order": "antiferromagnetic"}, "notes_on_the_results": {"notes": ["No hyperfine field is given, since in our tests at Eu and Gd its contact part was 3 to 8 times the whole measured field.", "The remaining notes are on the crystal's structure and ground state.", "At its size, the gap in r²SCAN is typically 20 to 40% too narrow, by our tests, and can be under half the real one."]}, "run_times": {"this_property": ["r²SCAN single point with electric field gradients (28 atoms, 80 k-points, spin-polarised): 65 s on 16 vCPUs (AMD EPYC)."]}}